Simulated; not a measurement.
{"what": "The passage of one W atom through graphene with a single C vacancy, at 4% biaxial tension.", "series": ["Metals through graphene with a single C vacancy, at 4% biaxial tension (the metal changes)", "W through graphene with a single C vacancy, under biaxial tension (the strain changes)"], "method": "Plane-wave PAW DFT in our DFT code, with a smooth cutoff about 390 eV, Gaussian smearing of 0.05 eV, a dipole correction and a search for lower electronic states at each minimum and top. Structures, and every value that names no other method, are from r²SCAN+rVV10 on a shifted 2×2 k-mesh, at its own lattice constant. The values of HSE06+rVV10, rev-vdW-DF2, RPBE are single points at those structures, and not their own minima or saddles. HSE06's rVV10 has our DFT code's own fitted damping. RPBE has no dispersion. Each value under energies includes the change that r²SCAN+rVV10 gave on a shifted 4×4 k-mesh. The periodic cell is neutral, with one guest, and the sheet free-standing, with no substrate, metal film or field. Energies are static, with no zero-point or thermal terms, and with collinear spin and no spin–orbit coupling.", "search": "The learned potential PET-MAD-S 1.6 proposed the structures: it dropped the atom on up to ten spots of each face (or of one, where they're alike) and put it at 16 random places in the sheet, all within 2.3 Å of the defect's middle, and relaxed 8 ways through, of which 1 had its minima relaxed in DFT. The minima and tops given here were then relaxed in r²SCAN+rVV10, with every atom free and the cell fixed, the tops by a climbing elastic band. The atom was also dropped into the widest channel in r²SCAN+rVV10 itself. The path is the lowest over all those hops, which may be joined through copies by symmetry. Hops that looked far lower than the highest weren't climbed. No path was tried on which the atom stays behind in place of one of the sheet's, so a lower route may exist.", "lab_check": "The barriers are unchecked, as we found no measured one for a metal's passage through a known opening. Against related measurements, mostly on supported sheets or bulk crystals, r²SCAN+rVV10 missed two of our marks. Taking a top under the free atom's energy plus 0.3 eV as passable, it gave 4 of 5 reported outcomes (3 of them inferred with DFT's help), but not the only one that was blocked, Au at bilayer silica. For K on graphene it gave a binding 46% (0.46 eV) stronger, and a height just over 7% lower, than those on graphite, against marks of 25% and 7%. It met our marks on 6 bond lengths in graphene's holes (1.2% off on average; 4 are EXAFS fits of N-doped carbon powders) and on adatoms' sites and magnetism (5 of 6 right, but not Co's site).", "known_errors": "The search can miss a lower path or minimum. A second one, with other random starts and twice the effort, moved 5 of 58 random cases' barriers by over 0.1 eV: one down by 0.4 eV (53%), and four up by 8 to 14%. Another learned potential led DFT to a barrier over 0.1 eV lower in 2 of 27 (by 4 to 5%), and to such a deeper minimum in 1 of 28 (by 7% of its binding). Cells about twice as large moved 10 barriers by 0.05 eV on average (1.5% of their mean, but 45% of the smallest), and their binding energies by up to 7%, though the cases that depend most on the k-mesh weren't among them. In 4 cases VASP, on the same structures, differed by up to 0.02 eV in the barrier (at most 8%) and up to 0.13 eV in the binding energy (29% of that one).", "definitions": "A minimum counts if the guest has pulled none of the sheet's atoms from its place and lies within 3.1 Å of the defect's axis, or else only where no other was found. A landing is the lowest such one that an atom dropped from that side relaxed into, which can lie within the sheet, or at which the proposed paths stopped at over 0.5 Å from the middle on that side, if the way from there has the same top. A barrier is the path's top over that landing, so it leaves out the energy to get away again afterwards. The binding energy is the free atom's and the empty sheet's, less that of the deepest minimum that counts, which needn't lie on the path. A height is over the sheet's middle plane, as that lies about the atom. The solid metal is bcc W.", "empty_sheet": {"cell": "C71", "unstrained_lattice_constant_A": 2.455, "faces_are_alike": true, "widest_straight_channel_radius_to_the_nuclei_A": 1.65, "buckling_A": 0.0, "cell_moment_muB": {"r²SCAN+rVV10": 2.0, "HSE06+rVV10": 2.0, "rev-vdW-DF2": 2.0, "RPBE": 2.0}, "work_function_of_the_upper_face_eV": 4.64, "about": "This is the lowest form that was found from starts near the plain cut. One whose atoms have hopped to other sites could be lower.", "largest_move_as_the_opening_relaxed_A": 0.21}, "free_atom_moment_muB": {"r²SCAN+rVV10": 6.0, "HSE06+rVV10": 6.0, "rev-vdW-DF2": 6.0, "RPBE": 6.0}, "outcome": "In r²SCAN+rVV10 the opening holds the atom 8.5 eV more tightly than the perfect sheet does, so getting away costs more than passing.", "energies": {"barrier_from_above_eV": {"r²SCAN+rVV10": 2.51, "HSE06+rVV10": 2.46, "rev-vdW-DF2": 2.71, "RPBE": 2.92}, "binding_energy_eV": {"r²SCAN+rVV10": 9.34, "HSE06+rVV10": 9.61, "rev-vdW-DF2": 9.91, "RPBE": 8.81}, "top_over_the_free_atom_eV": {"r²SCAN+rVV10": -6.82, "HSE06+rVV10": -7.15, "rev-vdW-DF2": -7.2, "RPBE": -5.88}, "deepest_minimum_over_the_solid_metal_eV": {"r²SCAN+rVV10": -0.98}, "top_over_the_solid_metal_eV": {"r²SCAN+rVV10": 1.54}, "deepest_minimum_over_an_adatom_on_the_perfect_sheet_eV": {"r²SCAN+rVV10": -8.49, "HSE06+rVV10": -8.8, "rev-vdW-DF2": -8.96, "RPBE": -8.51}, "top_over_an_adatom_on_the_perfect_sheet_eV": {"r²SCAN+rVV10": -5.97, "HSE06+rVV10": -6.35, "rev-vdW-DF2": -6.25, "RPBE": -5.58}}, "agreement": {"barrier_from_above": "The 4 functionals span 0.46 eV (18% of r²SCAN+rVV10's value), and agree on the sign.", "binding_energy": "The 4 functionals span 1.10 eV (12% of r²SCAN+rVV10's value), and agree on the sign.", "top_over_the_free_atom": "The 4 functionals span 1.32 eV (19% of r²SCAN+rVV10's value), and agree on the sign."}, "rates": {"about": "log₁₀ of the passages a second of an atom at the upper landing, by Arrhenius's law with an assumed, and not calculated, attempt frequency of 10¹³ per second. It leaves out getting away on the far side, and the atom's leaving by easier ways.", "at_100_C": {"r²SCAN+rVV10": -20.9, "HSE06+rVV10": -20.2, "rev-vdW-DF2": -23.6, "RPBE": -26.4, "spread_in_decades": 6.2}, "at_400_C": {"r²SCAN+rVV10": -5.8, "HSE06+rVV10": -5.4, "rev-vdW-DF2": -7.3, "RPBE": -8.9, "spread_in_decades": 3.4}}, "landing_from_above": {"height_A": 1.13, "nearest_neighbours_A": {"C": [1.94, 1.94, 1.94]}, "guest_hirshfeld_moment_muB": 1.47, "guest_bader_charge_e": 1.37, "largest_move_of_a_sheet_atom_A": 0.26, "cell_moment_muB": {"r²SCAN+rVV10": 2.0, "HSE06+rVV10": 2.0, "rev-vdW-DF2": 2.0, "RPBE": 2.0}, "work_function_of_the_upper_face_eV": 4.03}, "top_of_the_path": {"height_A": -0.0, "nearest_neighbours_A": {"C": [1.85, 1.85, 1.85]}, "guest_hirshfeld_moment_muB": 1.69, "guest_bader_charge_e": 1.42, "largest_move_of_a_sheet_atom_A": 0.22, "cell_moment_muB": {"r²SCAN+rVV10": 2.0, "HSE06+rVV10": 2.0, "rev-vdW-DF2": 2.0, "RPBE": 2.0}, "work_function_of_the_upper_face_eV": 4.62, "energy_of_bending_the_sheet_alone_eV": 1.21}, "path": {"about": "From above to below, in r²SCAN+rVV10, without the finer mesh. Energies count from the landing from above, and the images' include the smearing's entropy.", "steps": [{"minimum_eV": 0.0, "height_A": 1.13, "nearest_neighbours_A": {"C": [1.94, 1.94, 1.94]}}, {"hop": "climbed", "top_eV": 2.52, "images_height_A": [1.13, 0.85, -0.0, -0.83, -1.13], "images_eV": [0.0, 0.45, 2.52, 0.48, 0.0], "images_cell_moment_muB": [2.0, 2.0, 2.0, 2.0, 2.0]}, {"minimum_eV": 0.0, "height_A": -1.13, "nearest_neighbours_A": {"C": [1.94, 1.94, 1.94]}}], "crosses_this_far_from_the_axis_A": 0.0}, "structures": {"about": "Cartesian positions in Å, from r²SCAN+rVV10, of the guest and of 24 of the sheet's atoms about its way.", "cell": [[15.318, 0.0, 0.0], [-7.659, 13.265, 0.0], [0.0, 0.0, 14.0]], "empty": ["C 1.42 -0.82 0.00", "C -1.27 2.25 0.00", "C 0.03 1.68 0.00", "C -1.28 3.72 0.00", "C 1.29 -2.23 0.00", "C 2.57 -2.97 0.00", "C 2.57 0.00 0.00", "C 3.85 -0.74 0.00", "C 1.30 2.27 0.00", "C 2.57 1.50 0.00", "C 0.00 4.45 0.00", "C 1.30 3.74 0.00", "C 3.84 -2.22 0.00", "C 3.83 2.22 0.00", "C -3.86 -0.76 0.00", "C -3.85 -2.23 0.00", "C -2.59 -2.99 0.00", "C -2.58 -0.03 0.00", "C -1.44 -0.87 0.00", "C -3.82 2.20 0.00", "C -2.55 1.47 0.00", "C 0.00 -4.43 0.00", "C -1.32 -2.26 0.00", "C -0.01 -2.98 0.00"], "landing_from_above": ["W 0.00 0.00 1.25", "C 1.44 -0.83 0.26", "C -1.31 2.29 0.08", "C 0.00 1.66 0.26", "C -1.30 3.73 0.00", "C 1.33 -2.27 0.08", "C 2.58 -2.99 0.00", "C 2.63 -0.01 0.07", "C 3.88 -0.74 -0.01", "C 1.31 2.29 0.07", "C 2.58 1.49 0.06", "C 0.00 4.45 -0.01", "C 1.30 3.73 0.00", "C 3.86 -2.23 -0.01", "C 3.84 2.22 0.00", "C -3.88 -0.74 0.00", "C -3.86 -2.23 -0.01", "C -2.58 -2.99 0.00", "C -2.63 -0.01 0.08", "C -1.44 -0.83 0.26", "C -3.84 2.22 0.00", "C -2.58 1.49 0.06", "C 0.00 -4.44 0.00", "C -1.33 -2.27 0.08", "C 0.00 -2.98 0.06"], "top_of_the_path": ["W 0.00 0.00 0.00", "C 1.61 -0.93 -0.01", "C -1.33 2.37 0.00", "C 0.00 1.85 -0.01", "C -1.32 3.79 0.00", "C 1.39 -2.33 0.00", "C 2.62 -3.04 0.00", "C 2.72 -0.03 0.00", "C 3.95 -0.75 0.00", "C 1.33 2.37 0.00", "C 2.60 1.50 0.00", "C 0.00 4.49 0.00", "C 1.32 3.79 0.00", "C 3.89 -2.25 0.00", "C 3.85 2.22 0.00", "C -3.94 -0.75 0.00", "C -3.89 -2.25 0.00", "C -2.62 -3.04 0.00", "C -2.72 -0.03 0.00", "C -1.60 -0.92 0.00", "C -3.85 2.22 0.00", "C -2.60 1.50 0.00", "C 0.00 -4.45 0.00", "C -1.39 -2.33 0.00", "C 0.00 -3.01 0.00"]}, "run_times": ["relaxation with r²SCAN+rVV10 in our DFT code (2 atoms): 4 s on 8 vCPUs (AMD EPYC).", "starting structures, relaxed by the learned potential PET-MAD-S 1.6 (71 atoms): 55 s on 4 vCPUs (AMD EPYC).", "r²SCAN+rVV10 relaxations in our DFT code, with searches for lower electronic states, 17 runs (71 to 72 atoms): 131 to 329 s each on 16 vCPUs (AMD EPYC, Intel Xeon).", "a search for resting places and paths, by the learned potential PET-MAD-S 1.6 (72 atoms): 284 s on 8 vCPUs (Intel Xeon).", "r²SCAN+rVV10 climbing elastic band in our DFT code, with a search for lower electronic states at its top (72 atoms): 1,045 s on 16 vCPUs (Intel Xeon).", "single points in our DFT code, with searches for lower electronic states, by r²SCAN+rVV10, rev-vdW-DF2, RPBE, 4 runs (1 to 72 atoms): 28 to 484 s each on 16 vCPUs (AMD EPYC, Intel Xeon).", "HSE06+rVV10 single point in our DFT code, started from r²SCAN+rVV10's, with searches for lower electronic states, 2 runs (72 atoms): 853 to 1,713 s each on 16 vCPUs (Intel Xeon).", "single points in our DFT code, with searches for lower electronic states, by r²SCAN+rVV10 (71 atoms): 410 s on 16 vCPUs (Intel Xeon).", "HSE06+rVV10 single point in our DFT code, started from r²SCAN+rVV10's, with searches for lower electronic states, 2 runs (1 to 71 atoms): 19 to 32 s each on one H200.", "r²SCAN+rVV10 relaxation of the solid metal in our DFT code (1 atoms): 7 s on 8 vCPUs (AMD EPYC)."]}